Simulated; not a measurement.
{"formula": "Al2CO", "space_group": "I-42d", "property": "relaxed structure and formation energy", "method": {"name": "r²SCAN", "program": "dft", "known_error": "On compounds other than oxides and halides in our tests, it missed measured formation enthalpies by 0.06 eV per atom and volumes by 1.6% on average. Its competing phases and elements may have used any of our builds. Put on one zero, their energies agreed within 0.13 meV per atom in nine of ten, but about one magnetic run in fifty ended in another state."}, "notes": ["A learned potential took the relaxation's first steps, and DFT finished it. No distortion of lower symmetry was looked for, except any that an order of spins or orbitals brings, so the crystal may be unstable against one.", "The hull is built from a list of measured and predicted phases of these elements, in the same method. Most of those were relaxed by a learned potential and then loosely by DFT, which in a few left the potential's cell as it was.", "The formation energy is relative to fcc Al, graphite and O₂ molecules.", "The gap in r²SCAN is typically 20 to 30% too narrow, by our tests."], "values": {"formation_energy_eV_per_atom": -1.407, "energy_above_hull_meV_per_atom": 102, "cohesive_energy_eV_per_atom": 5.82, "band_gap_eV": 2.32, "gap_is_direct": false, "least_direct_gap_eV": 2.76, "density_g_per_cm3": 3.05, "volume_Å3_per_atom": 11.17, "magnetic_order": "none", "dimensions_of_bonding": 3, "is_polar": false, "nearest_neighbours_Å": {"Al–C": 1.91, "Al–O": 1.96}, "neighbours": {"Al": "2 C at 1.91 Å and 2 O at 1.96 Å [AlC₂O₂ tetrahedron]", "C": "4 Al at 1.91 Å", "O": "4 Al at 1.96 Å"}, "shortest_distances_of_other_pairs_Å": {"Al–Al": 3.05}, "lowest_mixture_of_other_formulas": [{"formula": "Al4CO4", "space_group": "Cmc2_1", "share_of_atoms": 0.562, "formation_energy_eV_per_atom": -2.51, "structure_is_from": "the Materials Project"}, {"formula": "Al4C3", "space_group": "R-3m", "share_of_atoms": 0.438, "formation_energy_eV_per_atom": -0.22, "structure_is_from": "the Materials Project"}], "energy_above_that_mixture_meV_per_atom": 102}, "measured": ["Measured on Al2CO (wurtzite, P63mc): density 3.09 g/cm³ (X-ray density).", "Measured on Al2CO (wurtzite type, P63mc): density 3.09 g/cm³ (X-ray density, x-ray diffraction)."], "structure": {"cell": {"a": 4.413, "c": 9.179}, "sites": [["Al", "8d", 0.2392, 0.25, 0.125], ["C", "4a", 0, 0, 0], ["O", "4b", 0, 0, 0.5]], "relaxed_in": "r²SCAN", "before_relaxation": {"source": "a calculated one from the Alexandria database", "space_group": "I-42d", "cell": {"a": 4.448, "c": 9.248}, "sites": [["Al", "8d", 0.2386, 0.25, 0.125], ["C", "4a", 0, 0, 0], ["O", "4b", 0, 0, 0.5]]}}, "notes_on_the_results": {"notes": ["Through its 2 C and 2 O, Al shares corners with 12 Al (Al–C/O–Al 106 to 111°).", "Another structure of this formula, one from the Materials Project in space group Pna2_1, lies 20 meV per atom below the crystal. That structure has a formation energy of −1.427 eV per atom and 11.1 Å³ per atom, and is listed with 16 atoms in its primitive cell. On its own mesh of k-points, that structure's gap is 3.3 eV in r²SCAN.", "No moments survive from a start with parallel spins.", "The band gap is indirect, from a point near k = (0.33, 0.33, 0) to a point near k = (0, 0, 0.89). The least direct gap lies at a point near k = (0, 0, 0.89). Here k is in the reciprocal axes of the conventional cell."]}, "run_times": {"relaxation_and_ground_state": ["The learned potential PET-MAD, first guess at the structure, which DFT may not use (8 atoms): 16 s on 4 vCPUs (AMD EPYC).", "r²SCAN single point, 2 runs (8 atoms): 6 s (5×5×5 k-mesh, spin-polarised) and 6 s (400 k-points) on 4 vCPUs (AMD EPYC).", "r²SCAN relaxation (8 atoms, 5×5×5 k-mesh, 5 steps): 14 s on 4 vCPUs (AMD EPYC).", "r²SCAN single point with band energies, 3 runs (8 atoms, 5×5×5 k-mesh): from 4 s (bands at 6 k-points) to 13 s (bands at 70 k-points) on 4 vCPUs (AMD EPYC), summing to 23 s.", "Together these used 4.3 vCPU-minutes."]}}